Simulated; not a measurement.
{"formula": "RbVBP2O8(OH)", "space_group": "P2_1/c", "property": "a calculation that gave no result", "of": {"calculation": "Bader's analysis"}, "method": {"name": "Bader's analysis, for the crystal as relaxed in r²SCAN+U (U = 1 eV on V)", "program": "dft"}, "notes": ["The remaining notes are on the crystal's structure and ground state.", "In our tests on oxides, the gap in r²SCAN with a U missed measured ones by 0.5 eV on average, and was about as often too wide as too narrow.", "r²SCAN+U can choose the wrong magnetic order, or give one to a crystal that really has none."], "caution": "The crystal's structure or ground state is in some doubt; see the notes after the results.", "structure": {"cell": {"a": 9.43, "b": 8.344, "c": 9.708, "beta": 101.94}, "sites": [["Rb", "4e", 0.1886, 0.0999, 0.0644], ["V", "4e", 0.2096, 0.6511, 0.9382], ["H", "4e", 0.4016, 0.0807, 0.5082], ["B", "4e", 0.3341, 0.061, 0.6965], ["P", "4e", 0.0747, 0.5615, 0.2101], ["P", "4e", 0.4211, 0.7414, 0.721], ["O", "4e", 0.0741, 0.5148, 0.808], ["O", "4e", 0.0894, 0.6643, 0.0829], ["O", "4e", 0.1035, 0.6533, 0.3485], ["O", "4e", 0.1896, 0.0789, 0.7257], ["O", "4e", 0.315, 0.0527, 0.5409], ["O", "4e", 0.3513, 0.6314, 0.8128], ["O", "4e", 0.3595, 0.7162, 0.5653], ["O", "4e", 0.4128, 0.2071, 0.7488], ["O", "4e", 0.4112, 0.5806, 0.2649]], "relaxed_in": "r²SCAN+U (U = 1 eV on V)", "starting_structure": "a measured one from the Crystallography Open Database"}, "ground_state": {"method": "r²SCAN+U", "program": "dft", "energy_above_hull_meV_per_atom": 0, "magnetic_order": "ferromagnetic", "kind_of_order_is_decided_in_this_method": false}, "notes_on_the_results": {"notes": ["The DFT code has no result, since this run didn't finish.", "The remaining notes are on the crystal's structure and ground state.", "The magnetic order is undecided, since the lowest states are too close to rank with confidence."]}, "run_times": {"this_calculation": ["r²SCAN+U single point with Bader charges, stopped by an error, 2 runs (60 atoms, 60 k-points, spin-polarised): 4.8 to 5.2 min each on 16 vCPUs (AMD EPYC).", "r²SCAN+U single point with Bader charges, stopped by an error (60 atoms, 60 k-points, spin-polarised): 6.0 min on 32 vCPUs (AMD EPYC).", "Together these used 5.8 vCPU-hours."]}}